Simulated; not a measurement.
{"formula": "Na4SnO3", "space_group": "Cc", "property": "orbital make-up of the electronic states", "method": {"name": "r²SCAN, with Löwdin's projections of the states", "program": "our DFT code", "known_error": "In our tests on 61 crystals, our DFT code and VASP agreed within 0.05 eV on a centre and 1 point on a share nine times in ten, but another choice of orbitals often changes a share by 10 to 60% of itself, and typically moves a centre by 0.1 eV, or by 0.3 for an early metal's d and 0.7 for a metal's p."}, "notes": ["Our DFT code projects the states on free atoms' orbitals, made orthogonal by Löwdin's method, and our own script averages over energy, so counts and shares are approximate.", "A shell's centre is the mean energy of the middle 80% of its filled states, over all its element's atoms, and its marks are the means around their 10% and 90% points. Its count includes its share of the bonds, so a formally empty shell has one too.", "What a shell has below the lowest energy that is counted, as in the 2s bands of N, O and F, is left out, so its count can be short.", "Energies are from the valence-band top, and states are counted down to −12 eV, or −17 for Sn 5s. A shell may have gaps between its marks, so its centre is a mean and needn't be a level. Weight in a distant band can pull a mark far out, and the centre too.", "The shares of the highest filled and the lowest empty state are means over any states that are degenerate with them. Those within 0.3 eV can differ, since a flatter band nearby can outweigh that state.", "These states are calculated without spin–orbit coupling, which would split Sn 5p.", "The remaining notes are on the crystal's structure and ground state.", "The gap in r²SCAN is typically 20 to 30% too narrow, by our tests."], "caution": "Some of these results are doubtful; see the notes after them.", "values": {"filled_shells": {"Sn 5s": {"electrons_per_atom": 1.2, "centre_eV": -5.13, "lower_mark_eV": -6.1, "upper_mark_eV": -0.3}, "Sn 5p": {"electrons_per_atom": 1.6, "centre_eV": -2.54, "lower_mark_eV": -3.4, "upper_mark_eV": -0.3}, "O 2p": {"electrons_per_atom": 5.2, "centre_eV": -2.07, "lower_mark_eV": -3.8, "upper_mark_eV": -1.0}}, "shares_within_0.3_eV_of_the_valence_band_top_percent": {"O 2p": 53, "Sn 5p": 21, "Sn 5s": 16, "the rest": 10}, "shares_within_0.3_eV_of_the_conduction_band_bottom_percent": {"Sn 5p": 23, "O 2p": 20, "Sn 5s": 1, "the rest": 56}, "shares_of_the_highest_filled_state_percent": {"O 2p": 52, "Sn 5p": 24, "Sn 5s": 18, "the rest": 6}, "shares_of_the_lowest_empty_state_percent": {"O 2p": 21, "Sn 5p": 20, "the rest": 59}}, "structure": {"cell": {"a": 5.785, "b": 16.627, "c": 5.852, "beta": 110.08}, "sites": [["Na", "4a", 0, 0.0338, 0], ["Na", "4a", 0.017, 0.4565, 0.0328], ["Na", "4a", 0.0184, 0.2467, 0.0049], ["Na", "4a", 0.4681, 0.3591, 0.0601], ["Sn", "4a", 0.0209, 0.3574, 0.5039], ["O", "4a", 0.222, 0.3396, 0.283], ["O", "4a", 0.2541, 0.4343, 0.7408], ["O", "4a", 0.2773, 0.0623, 0.7907]], "relaxed_in": "r²SCAN", "starting_structure": "a calculated one from the Materials Project"}, "ground_state": {"method": "r²SCAN", "program": "our DFT code", "energy_above_hull_meV_per_atom": 0, "magnetic_order": "none"}, "notes_on_the_results": {"notes": ["The rest of the states lies in shells that aren't named, such as most elements' outer s, or in no orbital, as between the atoms. At the conduction-band bottom it is so large that the named shells are a poor description. Most metals' empty p shells aren't projected on, so their neighbours' counts and shares take in part of that weight."]}, "run_times": {"this_property": ["Our DFT code, r²SCAN single point with density of states (16 atoms, 5×5×5 k-mesh, 1,210-point k-mesh for the density of states): 64 s on 16 vCPUs (AMD EPYC)."]}}